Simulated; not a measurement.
{"formula": "Sn3GeTe4", "space_group": "P4/mmm", "property": "band gap", "method": {"name": "HSE06, without phonons or spin–orbit coupling, but for the values that name the coupling", "program": "dft", "known_error": "In our tests HSE06 closed several narrow gaps, of up to 0.3 eV, and an optical one of 0.75 eV. A zero can also be false where the real crystal has a lower symmetry."}, "notes": ["The calculation keeps the crystal's symmetry, so it could miss a gap that needs orbitals or charges to order, or atoms to pair."], "caution": "The crystal's structure or ground state is in some doubt; see the notes after the results.", "values": {"band_gap_eV": 0.0, "band_gap_with_spin_orbit_eV": 0.0}, "structure": {"cell": {"a": 4.416, "c": 12.463}, "sites": [["Sn", "1a", 0, 0, 0], ["Sn", "2h", 0.5, 0.5, 0.2531], ["Ge", "1b", 0, 0, 0.5], ["Te", "1c", 0.5, 0.5, 0], ["Te", "1d", 0.5, 0.5, 0.5], ["Te", "2g", 0, 0, 0.2581]], "relaxed_in": "r²SCAN+rVV10", "starting_structure": "a calculated one from the Alexandria database"}, "ground_state": {"method": "r²SCAN+rVV10", "program": "dft", "energy_above_hull_meV_per_atom": 31, "band_gap_eV": 0.0, "band_gap_with_spin_orbit_eV": 0.0, "magnetic_order": "none"}, "notes_on_the_results": {"notes": ["The bands touch, cross or nearly do, so any gap is under 0.05 eV.", "The band edges aren't followed once the gap has closed, so how far the bands overlap or have crossed is unknown.", "When HSE06 is made self-consistent with spin–orbit coupling, any gap is still under 0.05 eV.", "The remaining notes are on the crystal's structure and ground state.", "The ground state's bands, in r²SCAN+rVV10, touch or overlap only slightly, and that functional can close a real gap."]}, "run_times": {"this_property": ["HSE06 single point with band energies (8 atoms, 72 k-points, bands at 8 k-points): 27 s on 16 vCPUs (AMD EPYC).", "HSE06+SOC single point with band energies (8 atoms, 72 k-points, bands at 2 k-points): 3.7 min on 32 vCPUs (Intel Xeon).", "Together these used 2.1 vCPU-hours."]}}